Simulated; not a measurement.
{"formula": "CeAg3Br7", "space_group": "Cm", "property": "effective masses", "method": {"name": "r²SCAN+rVV10 without spin–orbit coupling or phonons, as the bare bands' conductivity masses, averaged over each edge's carriers at 300 K", "program": "The DFT code and BoltzTraP2 26.3.1"}, "notes": ["A carrier's mass is the harmonic mean over directions.", "The distance to the next band is the least at one k-point, among the states within 0.1 eV of the edge.", "A density-of-states mass gives the effective density of states at 300 K, and can lie under the conductivity mass where a band isn't parabolic.", "Values are capped at 50 mₑ. A heavier mass is only rough, and the interpolation's noise can make it far too light.", "Coordinates of k are in the reciprocal axes of the conventional cell.", "The remaining notes are on the crystal's structure and ground state.", "r²SCAN leaves the 4f electron of trivalent Ce at the Fermi level, which can make an insulator a metal. A partly filled 4f shell has several states in r²SCAN, and a calculation can end in one that is up to 0.1 eV per atom above the lowest.", "r²SCAN+rVV10 puts Cu's and Ag's filled d levels too high, so such a compound's gap is typically 1 to 2 eV too narrow, and can close."], "caution": "Some of these results are doubtful; see the notes after them.", "structure": {"cell": {"a": 13.035, "b": 7.827, "c": 9.54, "beta": 134.17}, "sites": [["Ag", "2a", 0, 0, 0], ["Ag", "4b", 0.0245, 0.2817, 0.6055], ["Ce", "2a", 0.522, 0, 0.0988], ["Br", "2a", 0.4283, 0, 0.7315], ["Br", "2a", 0.5843, 0, 0.4547], ["Br", "2a", 0.9739, 0, 0.6966], ["Br", "4b", 0.2214, 0.2444, 0.2361], ["Br", "4b", 0.3218, 0.2596, 0.9584]], "relaxed_in": "r²SCAN+rVV10", "starting_structure": "a calculated one from the Alexandria database"}, "values": {"electron_mass_mₑ": "over 50", "electron_masses_by_direction_mₑ": {"along b": "over 50", "at 17° from c": "over 50", "at 17° from the normal to the bc plane": "over 50"}, "electron_density_of_states_mass_mₑ": 36, "effective_density_of_conduction_states_at_300_K_per_cm3": 5.4e+21, "conduction_bottom_at": "zone-boundary point k = (1, 0, −0.5)", "distance_to_the_next_conduction_band_eV": 0.07, "hole_mass_mₑ": 1.6, "hole_masses_by_direction_mₑ": {"normal to the bc plane": 0.97, "along b": 1.2, "along c": 21}, "hole_density_of_states_mass_mₑ": 3.4, "effective_density_of_valence_states_at_300_K_per_cm3": 1.5e+20, "valence_top_at": "near k = (0.27, 0, 0.19)", "distance_to_the_next_valence_band_eV": 0.28}, "ground_state": {"method": "r²SCAN+rVV10", "program": "dft", "energy_above_hull_meV_per_atom": 79, "magnetic_order": "none"}, "notes_on_the_results": {"notes": ["The conduction band comes within 0.02 eV of its bottom at a point near k = (0.27, 0, 0.19) too.", "Electrons, whose edge lies at the zone-boundary point k = (1, 0, −0.5): 1200 mₑ along b, 1500 at 17° from c and 2500 at 17° from the normal to the bc plane, with a harmonic mean of 1600. Their band comes within 0.02 eV of that edge at a point near k = (0.27, 0, 0.19), where the gap counts as direct. Their density-of-states mass, with all bands and valleys, is 35.8 mₑ. At the edge's own wavevector, the next band lies 0.11 eV higher. Among the states within 0.1 eV of the edge, that vertical distance falls to about 0.07 eV.", "HSE06 puts the conduction bottom at zone-boundary point k = (0, 0, 0.5), so the electrons' masses may differ from these.", "HSE06 puts the valence top at zone-boundary point k = (0, 0, 0.5), so the holes' masses may differ from these.", "The gap of these bands, 0.36 eV, is well under HSE06's with spin–orbit coupling, 1.09, so their edges may be other states than the real ones, or have other shapes.", "The conduction band may be cerium's 4f, which r²SCAN misplaces.", "The remaining notes are on the crystal's structure and ground state.", "The crystal's relaxation moved far from the starting structure.", "Its Ce comes out tetravalent, with no moment, which is doubtful in a compound without N, O, F or Cl: in our tests Ce was trivalent in all 30 such compounds that had a gap and a measured structure, though most of their formulas ask for that. So the real crystal, if it exists, may have moments on Ce, and then a narrower gap or none, whatever the method's usual error."], "on_the_method": {"known_error": "We have no test on bands as narrow as its electrons', whose masses depend strongly on the functional, and whose real carriers often hop as small polarons."}}, "run_times": {"this_property": ["r²SCAN+rVV10 single point with band energies, 5 runs (11 atoms, 4×4×4 k-mesh): from 16 s (bands at 55 k-points) to 59 s (bands at 291 k-points) on 16 vCPUs, summing to 3.3 min.", "r²SCAN+rVV10 single point with band energies (11 atoms, 4×4×4 k-mesh, bands at 2 k-points): 27 s on 4 vCPUs (Intel Xeon).", "BoltzTraP2, band interpolation and Boltzmann transport (11 atoms, 10 bands, 573 irreducible k-points): 5 s on 4 vCPUs (AMD EPYC).", "Together these used 55 vCPU-minutes."]}}